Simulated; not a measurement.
{"formula": "TlAlMo2O8", "space_group": "P-3m1", "property": "Seebeck coefficient against doping and temperature", "of": {"carriers": "holes"}, "method": {"name": "Boltzmann equation at a constant relaxation time, on r²SCAN's bands with spin–orbit coupling", "program": "The DFT code and BoltzTraP2 26.3.1", "known_error": "In our only tests with gaps over 1 eV in r²SCAN, on three oxides and TiCoSb, whose gaps reach 2.2 eV, it fell short of all 14 measured coefficients, typically by a third."}, "notes": ["BoltzTraP2 interpolated the bands from 54 k-points that symmetry leaves distinct, and misses further points near the edges by about 4 meV.", "Each mass is that of one parabolic band with as many holes and the same conductivity or Seebeck coefficient.", "The values without an axis are for grains of all orientations side by side.", "While one sign of carrier conducts, the coefficient depends on how the relaxation time changes with energy, and not on its length. The second set of values has scattering in proportion to the density of states, which in doped crystals missed measurements by more, nearly always falling short, and sometimes had the wrong sign.", "Doping only moves the Fermi level in the static crystal's bands, which is crude at 10²¹ per cm³. Phonon drag and polarons are left out, and whether the crystal can be so doped or so heated isn't calculated.", "The remaining notes are on the crystal's structure and ground state.", "In a wide-gap oxide of Ti, V, Nb, Ta, Mo or W, the gap in r²SCAN is typically 0 to 15% below the measured edge of absorption, by our tests."], "caution": "Some of these results are doubtful; see the notes after them.", "structure": {"cell": {"a": 5.566, "c": 7.362}, "sites": [["Tl", "1a", 0, 0, 0], ["Al", "1b", 0, 0, 0.5], ["Mo", "2d", "1/3", "2/3", 0.2738], ["O", "2d", "1/3", "2/3", 0.0397], ["O", "6i", 0.1582, 0.8418, 0.3491]], "relaxed_in": "r²SCAN", "starting_structure": "a calculated one from the Materials Project"}, "values": {"net_doping_per_cm3": [1e+18, 1e+19, 1e+20, 1e+21], "seebeck_coefficient_microvolt_per_K": {"300 K": [710, 512, 316, 145], "600 K": [814, 616, 418, 227], "900 K": [867, 669, 471, 276]}, "seebeck_coefficient_with_scattering_by_density_of_states_microvolt_per_K": {"300 K": [637, 439, 242, 59], "600 K": [740, 542, 344, 155], "900 K": [812, 613, 416, 225]}, "seebeck_coefficient_by_axis_microvolt_per_K": {"a": {"300 K": [689, 491, 296, 126], "600 K": [803, 605, 407, 219], "900 K": [866, 667, 469, 276]}, "c": {"300 K": [818, 620, 417, 199], "600 K": [844, 645, 446, 245], "900 K": [872, 674, 475, 276]}}, "conductivity_over_relaxation_time_1e18_per_ohm_m_s": {"300 K": [0.0088, 0.088, 0.86, 7.2], "600 K": [0.0052, 0.052, 0.51, 4.6], "900 K": [0.0038, 0.038, 0.37, 3.5]}, "conductivity_over_relaxation_time_by_axis_1e18_per_ohm_m_s": {"a": {"300 K": [0.011, 0.11, 1.1, 8.0], "600 K": [0.0057, 0.057, 0.56, 4.9], "900 K": [0.004, 0.04, 0.4, 3.8]}, "c": {"300 K": [0.0042, 0.042, 0.44, 5.7], "600 K": [0.0041, 0.041, 0.41, 4.1], "900 K": [0.0033, 0.033, 0.32, 3.1]}}, "fermi_level_below_the_valence_band_top_eV": {"300 K": [-0.15, -0.09, -0.03, 0.04], "600 K": [-0.38, -0.26, -0.14, -0.01], "900 K": [-0.63, -0.45, -0.27, -0.08]}, "conductivity_mass_in_electron_masses": {"300 K": [3.2, 3.2, 3.3, 3.9], "600 K": [5.5, 5.5, 5.5, 6.1], "900 K": [7.5, 7.5, 7.5, 7.9]}, "seebeck_mass_in_electron_masses": {"300 K": [5.3, 5.3, 5.4, 5.8], "600 K": [6.0, 6.0, 6.0, 6.0], "900 K": [6.0, 6.0, 6.0, 6.0]}, "highest_power_factor_over_relaxation_time_1e10_W_per_m_K2_s": {"300 K": 15, "600 K": 24, "900 K": 27}, "doping_at_that_power_factor_per_cm3": {"300 K": 9e+20, "600 K": 1e+21, "900 K": 1e+21}, "seebeck_coefficient_at_that_power_factor_microvolt_per_K": {"300 K": 153, "600 K": 227, "900 K": 276}, "gap_of_these_bands_eV": 4.3}, "ground_state": {"method": "r²SCAN", "program": "dft", "energy_above_hull_meV_per_atom": 0, "magnetic_order": "none"}, "notes_on_the_results": {"notes": ["The bands have a gap of 4.30 eV, against a gap of 4.35 eV without spin–orbit coupling.", "Within 0.3 eV of their top, the valence bands have maxima at Γ (one valley), at H (2 valleys, 0.03 eV lower), at M (3 valleys, 0.07 eV lower), at A (one valley, 0.09 eV lower) and further off at other points. Valleys with a barrier of under 15 meV between them count as one.", "The highest power factor is sought among the dopings of 10¹⁷ to 10²¹ per cm³ that give the coefficient the carriers' own sign, and leave the Fermi level within 0.5 eV of the gap. At 600 and 900 K it is still rising at one of those limits."]}, "run_times": {"this_property": ["r²SCAN+SOC single point with band energies, 2 runs (12 atoms, 48 k-points): 9 s (bands at 31 k-points) and 11 s (bands at 55 k-points) on 16 vCPUs (AMD EPYC).", "BoltzTraP2, band interpolation and Boltzmann transport (12 atoms, 13 bands, 54 irreducible k-points): 6 s on 4 vCPUs (AMD EPYC).", "BoltzTraP2, band interpolation and search for valleys (12 atoms, 13 bands, 54 irreducible k-points): 3 s on 4 vCPUs (AMD EPYC).", "Together these used 5.9 vCPU-minutes."]}}